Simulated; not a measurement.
{"material": "Pm-3n V₃Sb(111) on P-3m1 Co₂AlSi₂(0001)", "family": "joints between two conductors", "design": {"substrate": "Co2AlSi2", "film": "V3Sb", "fit": 1}, "method": "One abrupt interface between two stoichiometric slabs in vacuum, at 0 K, with the film strained to the substrate. Each crystal was relaxed beforehand in r²SCAN+rVV10 in VASP. The learned potential PET-MAD ranked its faces and endings, and with D3 chose the arrangement, and but for a ferromagnet set the film's thinning and inner displacements and each slab's far face, which DFT holds as they are. r²SCAN+rVV10 in our DFT code (PAW, 480 eV, dipole correction) relaxed up to 6 Å on each side of the interface, and the same atoms of each slab alone, for up to three pairs of endings. The values are those of the pair with the highest work of separation less what its two cuts cost in the potential.", "check_against_measurements": {"summary": "The works were compared with published values for 30 pairs. The 6 pairs of solid elements, whose values rest on estimated surface energies, were 0.27 J/m² off (root mean square), but the 24 of a metal on a carbide, nitride or boride, mostly measured as liquid drops and then raised by 28% (the median by which the solid metals' calculated surface energies exceed their liquids' measured surface tensions), were 1.3 J/m² too high on average, and their differences hardly beat predicting none (1.15 against 1.26 J/m²). The work functions of 41 faces, nearly all of elements, were 0.31 eV off, and 0.11 eV too low on average. Works between other compounds, and the distance, are unchecked. About a fifth of the library was added after this comparison: most of its magnets, ordered alloys and semimetals, every crystal of over 24 atoms, and those with Pr, Nd or a noble gas.", "properties": {"work of separation": {"bar": "missed, with an error in a change of 1.18 J/m², against a bar of 0.45 and 1.44 for predicting no change", "least_change_taken_as_resolved": "1.45 J/m²"}, "contact potential": {"bar": "missed, with an error in a change of 0.41 eV, against a bar of 0.30 and 0.82 for predicting no change", "least_change_taken_as_resolved": "0.45 eV"}}}, "warnings": ["Nothing tests whether the two crystals would react, or whether this interface could be grown. Other faces, endings or oxygen contents can give very different values."], "substrate": {"formula": "Co2AlSi2", "space_group": "P-3m1", "lattice_lengths_A": [3.884, 3.884, 4.58], "face": "(0001)", "cells_in_the_ending": 1, "outer_planes_before_relaxing": "Si, Co at 0.9 Å, Al at 1.6 Å, Co at 2.3 Å", "bare_work_function_eV": 5.11}, "film": {"formula": "V3Sb", "space_group": "Pm-3n", "lattice_lengths_A": [4.899, 4.899, 4.899], "face": "(111)", "cells_in_the_ending": 1, "outer_planes_before_relaxing": "V₃, Sb at 0.7 Å, V₃ at 1.4 Å, Sb at 2.1 Å", "bare_work_function_eV": 3.94}, "fit": "1 cell of V₃Sb(111) on 3 of Co₂AlSi₂(0001), with [1-10] along [1-100], in 39.2 Å² and 81 atoms; the film is strained by −2.9% and −2.9% in the plane and +2.6% along its normal", "values": {"work_of_separation_J_per_m2": 4.41, "shortest_distance_across_A": 2.41, "contact_potential_eV": -1.17}, "standard_errors": {}, "definitions": {"work_of_separation_J_per_m2": "The energy to part the interface into two relaxed slabs, with the film still strained.", "shortest_distance_across_A": "The shortest distance between an atom of the substrate and one of the film.", "contact_potential_eV": "The film's work function less the substrate's, on the bare faces that join."}, "search": ["the learned potential PET-MAD, with D3's dispersion, relaxed 32 placings of 2 pairs of endings, and has a work of separation of 5.10 J/m² for this one", "Co₂AlSi₂ ends, before relaxing and in one cell of its face, in Si, Co at 0.9 Å, Al at 1.6 Å, Co at 2.3 Å", "V₃Sb ends, before relaxing and in one cell of its face, in V₃, Sb at 0.7 Å, V₃ at 1.4 Å, Sb at 2.1 Å"], "other_endings": [], "bonding": "shortest distance across 2.41 Å (V–Si, the film's atom first); contacts within 1.17 times their covalent radii and 0.7 Å of both atoms' shortest: V–Si 30.6 per nm² at 2.41–2.86 Å, V–Co 23.0 per nm² at 2.72–3.09 Å, Sb–Co 2.6 per nm² at 2.73 Å, V–Al 7.7 per nm² at 2.80 Å", "structure": {"cell_A": [[0.0, 6.727, 0.0], [-5.826, -3.364, 0.0], [0.0, 0.0, 40.32]], "symbols": "Si Co Al Co Si Si Co Al Co Si Si Co Al Co Si Si Co Al Co Si Si Co Al Co Si Si Co Al Co Si Si Co Al Co Si Si Co Al Co Si Si Co Al Co Si Sb V V V Sb V V V Sb V V V Sb V V V Sb V V V Sb V V V Sb V V V Sb V V V Sb V V V", "substrate_atoms": 45, "positions_from_the_learned_potential_A": [[-3.88, 2.25, 7.33], [-1.94, 1.13, 8.07], [-3.88, 0.01, 8.74], [-3.88, 2.25, 9.62], [-1.94, 1.13, 10.41], [-3.88, 2.24, 11.84], [-1.94, 1.12, 12.68], [-3.88, 0.0, 13.42], [-3.88, 2.24, 14.16], [-1.95, 1.11, 14.99], [-3.88, 2.24, 16.41], [-1.98, 1.1, 17.23], [-3.9, -0.02, 17.93], [-3.88, 2.24, 18.81], [-2.02, 1.05, 19.5], [-5.83, -1.12, 7.33], [-3.88, -2.24, 8.07], [-5.83, -3.36, 8.74], [-5.83, -1.12, 9.62], [-3.88, -2.24, 10.41], [-0.0, 2.24, 11.84], [-3.88, -2.24, 12.68], [0.0, 0.0, 13.42], [0.0, 2.24, 14.16], [-3.87, 4.48, 14.99], [-5.83, -1.12, 16.39], [-3.85, 4.46, 17.23], [-0.01, 0.02, 17.93], [-5.82, -1.12, 18.67], [-3.78, 4.45, 19.5], [-1.94, -1.12, 7.33], [-5.82, 1.13, 8.07], [-1.94, 3.37, 8.74], [-1.94, -1.12, 9.62], [-0.0, 4.49, 10.41], [-1.94, -1.12, 11.84], [0.0, 4.48, 12.68], [-1.94, 3.36, 13.42], [-1.94, 5.61, 14.16], [-0.0, 4.5, 14.99], [-1.94, 5.6, 16.42], [-5.82, 1.16, 17.23], [-1.92, 3.36, 17.93], [-1.94, 5.6, 18.91], [-0.02, 4.59, 19.5], [-1.95, -1.12, 32.99], [-2.56, 2.99, 32.07], [-5.2, 3.01, 32.06], [-3.89, 0.72, 32.06], [-5.83, -1.12, 31.56], [-3.34, 4.71, 30.75], [-0.46, 4.84, 30.76], [-2.01, 0.54, 30.75], [-3.88, 2.24, 29.88], [-4.42, -0.31, 29.3], [-1.4, 3.06, 29.3], [-5.83, -2.74, 29.3], [-1.94, 5.61, 28.58], [-5.33, 1.4, 27.81], [-2.43, 1.41, 27.81], [-3.89, 3.92, 27.81], [-5.82, -1.12, 27.12], [-0.51, 6.43, 26.4], [-3.36, -0.3, 26.4], [-1.94, 3.96, 26.4], [-3.88, 2.24, 25.68], [-1.42, 1.42, 24.94], [-4.4, -1.94, 24.94], [-5.82, 0.52, 24.94], [-1.94, 5.61, 24.25], [-2.41, 3.08, 23.57], [-5.34, 3.09, 23.57], [-3.89, 0.55, 23.57], [-5.82, -1.12, 22.74], [-3.32, -1.88, 22.02], [-0.59, 4.79, 22.02], [-1.91, 0.46, 22.02], [-3.88, 2.24, 21.54], [-4.29, -0.21, 20.67], [-1.55, 3.12, 20.67], [-5.81, -2.91, 20.67]], "relaxed_positions_A": [[-3.88, 2.25, 7.33], [-1.94, 1.13, 8.07], [-3.88, 0.01, 8.74], [-3.88, 2.25, 9.62], [-1.94, 1.13, 10.41], [-3.88, 2.24, 11.84], [-1.94, 1.12, 12.68], [-3.88, 0.0, 13.42], [-3.88, 2.24, 14.16], [-1.95, 1.12, 15.0], [-3.88, 2.24, 16.41], [-1.98, 1.09, 17.25], [-3.89, -0.01, 17.95], [-3.88, 2.24, 18.88], [-2.01, 1.05, 19.54], [-5.83, -1.12, 7.33], [-3.88, -2.24, 8.07], [-5.83, -3.36, 8.74], [-5.83, -1.12, 9.62], [-3.88, -2.24, 10.41], [-0.0, 2.24, 11.84], [-3.88, -2.24, 12.68], [0.0, 0.0, 13.42], [0.0, 2.24, 14.16], [-3.88, 4.48, 15.0], [-5.82, -1.12, 16.39], [-3.84, 4.47, 17.25], [0.0, 0.01, 17.95], [-5.82, -1.12, 18.66], [-3.79, 4.46, 19.54], [-1.94, -1.12, 7.33], [-5.82, 1.13, 8.07], [-1.94, 3.37, 8.74], [-1.94, -1.12, 9.62], [-0.0, 4.49, 10.41], [-1.94, -1.12, 11.84], [0.0, 4.48, 12.68], [-1.94, 3.36, 13.42], [-1.94, 5.61, 14.16], [-0.01, 4.5, 15.0], [-1.94, 5.6, 16.42], [-5.83, 1.16, 17.25], [-1.93, 3.36, 17.95], [-1.94, 5.6, 18.95], [-0.02, 4.57, 19.54], [-1.95, -1.12, 33.09], [-2.56, 2.99, 32.16], [-5.2, 3.01, 32.16], [-3.9, 0.72, 32.16], [-5.83, -1.12, 31.66], [-3.35, 4.71, 30.85], [-0.47, 4.84, 30.86], [-2.01, 0.54, 30.85], [-3.88, 2.24, 29.97], [-4.42, -0.31, 29.4], [-1.4, 3.06, 29.39], [-5.83, -2.74, 29.4], [-1.94, 5.61, 28.67], [-5.33, 1.4, 27.91], [-2.43, 1.41, 27.91], [-3.89, 3.92, 27.91], [-5.82, -1.12, 27.22], [-0.51, 6.43, 26.49], [-3.37, -0.3, 26.5], [-1.94, 3.96, 26.49], [-3.88, 2.24, 25.76], [-1.42, 1.42, 25.02], [-4.4, -1.94, 25.02], [-5.83, 0.52, 25.02], [-1.94, 5.6, 24.33], [-2.41, 3.08, 23.63], [-5.35, 3.1, 23.63], [-3.89, 0.55, 23.63], [-5.82, -1.12, 22.8], [-3.32, -1.87, 22.08], [-0.6, 4.78, 22.08], [-1.9, 0.45, 22.08], [-3.88, 2.24, 21.61], [-4.28, -0.22, 20.71], [-1.55, 3.12, 20.71], [-5.81, -2.91, 20.71]], "largest_force_eV_per_A": 0.064}, "run_times": ["structure search with the learned potential PET-MAD and D3 (81 atoms): 187 s on 16 vCPUs (AMD EPYC).", "r²SCAN+rVV10 relaxation of a slab in our DFT code, 3 runs (36 to 81 atoms): 95 to 360 s each on 16 vCPUs (AMD EPYC, Intel Xeon).", "r²SCAN+rVV10 single point of a slab in our DFT code, 3 runs (36 to 81 atoms): 34 to 246 s each on 16 vCPUs (AMD EPYC)."]}